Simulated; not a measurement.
{"formula": "TaZn3Ga3", "space_group": "R-3m", "property": "relaxed structure and formation energy", "method": {"name": "r²SCAN", "program": "dft", "known_error": "On alloys and other crystals with few anions or none in our tests, it missed measured formation enthalpies by 0.05 eV per atom and volumes by 1.5% on average. Its competing phases and elements may have used one too. Put on one zero, their energies agreed within 0.13 meV per atom in nine of ten, but about one magnetic run in fifty ended in another state."}, "notes": ["A learned potential took the relaxation's first steps, and DFT finished it. No distortion of lower symmetry was looked for, except any that an order of spins or orbitals brings, so the crystal may be unstable against one.", "The values with spin–orbit coupling rest on a further run, with no atom moved. All the others leave it out.", "The hull is built from a list of measured and predicted phases of these elements, in the same method. Most of those were relaxed by a learned potential and then loosely by DFT, which in a few left the potential's cell as it was.", "In our tests the cohesive energies of 22 transition metals missed by 0.4 eV per atom on average, and a compound carries its elements' errors in proportion.", "The states at the Fermi level are averaged over about 0.1 eV.", "The formation energy is relative to bcc Ta, hcp Zn and α-Ga.", "Our list of phases has no other structure of this formula, so none was compared."], "values": {"formation_energy_eV_per_atom": -0.15, "energy_above_hull_meV_per_atom": 0, "cohesive_energy_eV_per_atom": 3.13, "band_gap_eV": 0.0, "states_at_fermi_level_per_eV_per_atom": 0.19, "unenhanced_sommerfeld_coefficient_mJ_per_K2_per_mol_of_atoms": 0.45, "density_g_per_cm3": 8.38, "volume_Å3_per_atom": 16.6, "magnetic_order": "none", "formation_energy_with_spin_orbit_eV_per_atom": -0.147, "band_gap_with_spin_orbit_eV": 0.0, "states_at_fermi_level_with_spin_orbit_per_eV_per_atom": 0.19, "dimensions_of_bonding": 3, "is_polar": false, "nearest_neighbours_Å": {"Ta–Ga": 2.7, "Zn–Zn": 2.7}, "neighbours": {"Ta": "6 Ga at 2.70 Å and 6 Zn at 2.78 Å [cuboctahedron]", "Zn": "4 Zn at 2.70 Å, 4 Ga at 2.78 Å and 2 Ta at 2.78 Å", "Ga": "2 Ta at 2.70 Å, 4 Ga at 2.70 Å and 4 Zn at 2.78 Å"}, "lowest_mixture_of_other_formulas": [{"formula": "Ta5Ga13", "space_group": "Cmmm", "share_of_atoms": 0.514, "formation_energy_eV_per_atom": -0.232, "structure_is_by_analogy": true}, {"formula": "Zn", "share_of_atoms": 0.429}, {"formula": "Ga", "share_of_atoms": 0.057}], "energy_above_that_mixture_meV_per_atom": -31}, "structure": {"cell": {"a": 5.405, "c": 13.778}, "sites": [["Ta", "3a", 0, 0, 0], ["Zn", "9d", 0.5, 0, 0.5], ["Ga", "9e", 0.5, 0, 0]], "relaxed_in": "r²SCAN", "before_relaxation": {"source": "a calculated one, made by putting other elements into a structure from the Materials Project or the Crystallography Open Database and relaxing it with the learned potential PET-OMat", "space_group": "R-3m", "cell": {"a": 5.485, "c": 13.891}, "sites": [["Ta", "3a", 0, 0, 0], ["Zn", "9d", 0.5, 0, 0.5], ["Ga", "9e", 0.5, 0, 0]]}}, "notes_on_the_results": {"notes": ["The relaxed crystal is itself among the listed phases, one built by analogy with a form of NbZn₃Ga₃.", "No lower state came from starting with parallel spins."]}, "run_times": {"relaxation_and_ground_state": ["The learned potential PET-MAD, first guess at the structure, which DFT may not use (7 atoms): 10 s on 4 vCPUs (Intel Xeon).", "r²SCAN single point, 5 runs (7 atoms): from 5 s (108 k-points, spin-polarised) to 13 s (9×9×9 k-mesh) on 4 vCPUs (AMD EPYC), summing to 45 s.", "r²SCAN relaxation (7 atoms, 7×7×7 k-mesh, 4 steps): 15 s on 4 vCPUs (AMD EPYC).", "r²SCAN relaxation (7 atoms, 9×9×9 k-mesh, 4 steps): 12 s on 16 vCPUs (AMD EPYC).", "r²SCAN single point with band energies (7 atoms, 432 k-points, bands at 189 k-points): 17 s on 4 vCPUs (AMD EPYC).", "r²SCAN single point with density of states (7 atoms, 196 k-points, 1,568-point k-mesh for the density of states): 11 s on 4 vCPUs (AMD EPYC).", "r²SCAN+SOC single point with density of states (7 atoms, 196 k-points, 1,568-point k-mesh for the density of states): 14 s on 16 vCPUs (AMD EPYC).", "Together these used 13 vCPU-minutes."]}}